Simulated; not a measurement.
{"formula": "K2RhS2", "space_group": "Immm", "property": "electric field gradients and quadrupole couplings", "method": {"name": "r²SCAN", "program": "dft", "known_error": "In our tests on 74 crystals, none a known magnet or with a U, 83 quadrupole couplings lay typically 10% from the measured ones, but small ones can be far off, and in four salts with nearly degenerate d orbitals Fe's Mössbauer splittings were mostly 1.6 to 3 times too large."}, "notes": ["The gradients are for atoms at rest. Vzz is the tensor's principal value of largest size. A coupling is the size of eQVzz/h, for the isotope's tabulated quadrupole moment Q (Stone, IAEA, INDC(NDS)-0833, 2021).", "The remaining notes are on the crystal's structure and ground state.", "r²SCAN can choose the wrong magnetic order, or give one to a crystal that really has none."], "caution": "Some of these results are doubtful; see the notes after them.", "structure": {"cell": {"a": 3.606, "b": 7.151, "c": 9.35}, "sites": [["K", "4i", 0, 0, 0.3125], ["Rh", "2b", 0, 0.5, 0.5], ["S", "4g", 0, 0.2111, 0]], "relaxed_in": "r²SCAN", "starting_structure": "a calculated one from the Alexandria database"}, "values": {"sites": {"K": {"Vzz_1e21_V_per_m2": 1.48, "asymmetry": 0.67, "Vzz_axis": "along a (towards a neighbouring K)", "isotope": "39K", "quadrupole_coupling_size_MHz": 2.15, "highest_NQR_line_MHz": 1.15}, "Rh": {"Vzz_1e21_V_per_m2": 11.0, "asymmetry": 0.96}, "S": {"Vzz_1e21_V_per_m2": -2.61, "asymmetry": 0.37, "isotope": "33S", "quadrupole_coupling_size_MHz": 4.38, "highest_NQR_line_MHz": 2.24}}}, "ground_state": {"method": "r²SCAN", "program": "dft", "energy_above_hull_meV_per_atom": 30, "magnetic_order": "antiferromagnetic"}, "notes_on_the_results": {"notes": ["The gradients are those of the magnetic state, whose order, uneven filling of the orbitals or slight distortion can give a site a gradient or an asymmetry that the structure's symmetry forbids. Where it makes a site's atoms differ, the largest is given. Vzz runs from +1.39 to +1.48 at K and from −2.61 to +2.45 at S. An NQR line leaves out the hyperfine field of that order, which would split it.", "Where the asymmetry is near 1, Vzz's sign and axis say little.", "The remaining notes are on the crystal's structure and ground state.", "In its magnetic order, a distortion strains the crystal by up to 0.3% and shifts atoms by up to 0.01 Å, which is averaged out in the structure that is given.", "Calculated moments can open a gap as narrow as this crystal's in one that is really a metal, as r²SCAN's do in TaSe₂, though a real gap may also be wider.", "The ground state leaves out spin–orbit coupling, which is strong on Rh, and can change or remove the moments, and with them the order and any gap."]}, "run_times": {"this_property": ["r²SCAN single point with electric field gradients (20 atoms, 288 k-points, spin-polarised): 5.4 min on 16 vCPUs (Intel Xeon)."]}}